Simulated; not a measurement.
{"formula": "Sr3CaHf4O12", "space_group": "Pm", "property": "point defect", "of": {"defect": "Al on Hf's site", "site": ["Hf", "2c", 0.9938, 0.2519, 0.4712]}, "method": {"name": "r²SCAN supercell at one k-point, searched from several starting structures in PBEsol, relaxed in VASP, given its energies by single points in our DFT code, corrected for its size, and set against HSE06's band edges", "program": "VASP 6.6.1 for the supercells' structures, with our DFT code for their energies, our DFT code for the band edges and the permittivity, and pydefect 0.10.1 for the correction", "known_error": "Twenty-four acceptors' levels were 0.26 eV from measured ones on average, and mostly too deep, and localised holes were up to 0.8 eV too deep; formation energies were 0.5 eV off for Schottky and Frenkel pairs, nearly all in halides, and a like calculation of neutral oxygen vacancies was 0.8 eV off. All those tests but the oxygen vacancies' had VASP's energies for the supercells, and not our DFT code's. The cells weren't relaxed again in our DFT code, which would usually change the energies only slightly. A capture's relaxation and emission peak are more sensitive to that."}, "notes": ["The remaining notes are on the crystal's structure and ground state.", "The gap in r²SCAN is typically 20 to 30% too narrow, by our tests."], "caution": "Some of these results are doubtful; see the notes after them.", "structure": {"cell": {"a": 5.718, "b": 8.121, "c": 5.782, "beta": 90.16}, "sites": [["Sr", "1a", 0, 0, 0], ["Sr", "1a", 0.4846, 0, 0.507], ["Sr", "1b", 0.4981, 0.5, 0.4436], ["Ca", "1b", 0.9856, 0.5, 0.9306], ["Hf", "2c", 0.4928, 0.2525, 0.9738], ["Hf", "2c", 0.9938, 0.2519, 0.4712], ["O", "1a", 0.5635, 0, 0.9655], ["O", "1a", 0.9202, 0, 0.4485], ["O", "1b", 0.0655, 0.5, 0.5124], ["O", "1b", 0.3994, 0.5, 0.9856], ["O", "2c", 0.2092, 0.2093, 0.757], ["O", "2c", 0.2846, 0.2158, 0.2631], ["O", "2c", 0.7085, 0.2872, 0.6882], ["O", "2c", 0.7877, 0.3009, 0.1794]], "relaxed_in": "r²SCAN", "starting_structure": "a calculated one from the Materials Project"}, "values": {"host_band_gap_eV": 5.91, "stable_charges": null, "transition_levels": [{"charges": "+2/+1", "above_valence_band_eV": null, "below_conduction_band_eV": null}, {"charges": "+1/0", "above_valence_band_eV": null, "below_conduction_band_eV": null}, {"charges": "0/-1", "above_valence_band_eV": 1.15, "below_conduction_band_eV": 4.76, "kind": "hole localised at the defect"}], "formation_energy_with_fermi_level_at_valence_band_top_eV": {"+2": null, "+1": null, "0": 1.94, "-1": 3.08}, "formation_energy_with_fermi_level_in_mid_gap_eV": 0.13, "growth_for_these_energies": {"favours_the_defect": "most", "chemical_potentials_from_elements_at_0_K_eV": {"Al": -6.75, "Hf": -9.59}, "in_equilibrium_with": ["the phases into which the crystal would decompose, in its place", "O₂ gas at 1000 K and 1 bar", "solid CaHfO₃ from the Materials Project", "solid Ca₂Al₂O₅ from the Materials Project"]}, "unpaired_electrons": {"+2": null, "+1": 0, "0": 1, "-1": 0}, "capture_of_a_carrier": {"charge_before": 0, "captures": "electron", "zero_phonon_line_eV": 4.76, "relaxation_energy_eV": 1.22, "mean_phonon_energy_meV": 55, "huang_rhys_factor": 22.2, "classical_barrier_to_nonradiative_capture_eV": 2.55, "emission_peak_if_radiative_eV": 3.53, "emission_width_at_300_K_eV": 0.69}}, "ground_state": {"method": "r²SCAN", "program": "our DFT code", "energy_above_hull_meV_per_atom": 8, "magnetic_order": "none"}, "notes_on_the_results": {"notes": ["Charges from +3 to −1 were calculated, in a supercell of 80 atoms whose images lie 11.4 Å apart. There, at one mean-value k-point, away from Γ, VASP relaxed 19 defect structures with PBEsol, and then, with r²SCAN, the best at each charge that the defect held. A relaxation stops, often at its first step in the second functional, once it is predicted to gain under 4 meV more in the first or 8 meV in the second, and that gain is counted. One that runs out of steps may have up to 50 meV left. The size correction (after Kumagai and Oba) uses a static permittivity of 26 to 33 by axis. Of two sites it is on the one that is lowest at a charge of −1, by 0.01 eV in PBEsol. Its other charges were started only there, and on another site its levels may differ.", "Aligned by the mean electrostatic potential, HSE06's valence-band top lies 0.75 eV below r²SCAN's, and its conduction-band bottom 0.29 eV above r²SCAN's, whose gap is 4.87 eV with the supercell's settings. These values leave out spin–orbit coupling, which narrows the ground state's gap by 0.09 eV. Unless it is said below, a deep level stays put while those edges move, so its depth changes by that edge's shift.", "The formation energies and levels are from single points in our DFT code with r²SCAN, at the same k-point, on the structures that VASP relaxed: the perfect cell's and the defect's at charges of +3, +2, +1, 0 and −1, and also as the trapped hole distorts it. The elements' energies are our DFT code's too, as the chemical potentials are. The structures, the spins, the orbitals that decide which states count and the relaxation that follows a capture are VASP's. So are r²SCAN's own gap and band edges above, and the energy by which the perfect crystal traps a carrier, which therefore compares only roughly with the energies here.", "At the level (0/−1) the hole is localised on a single O (one with 1 Al, 1 Ca, 1 Hf and 2 Sr neighbours). Its energy is taken from the orbital that it empties, in the distorted cell with that orbital filled, since r²SCAN would spread it out, and moves with the valence-band top from r²SCAN to HSE06.", "At a charge of −1, it has 6 O at 1.96 to 2.01 Å, where Hf had 6 O at 2.08 Å. At a charge of +2, with one unpaired electron and 76% of the atoms' spin on two O, it has 5 O at 1.78 to 2.03 Å, where Hf had 6 O at 2.08 Å (of which 1 O is now 2.46 Å away), and lies 0.5 Å off the site, and one O atom has moved 1.7 Å off its site, and two O have formed a bond of 1.45 Å. At a charge of 0 the defect has the localised hole. 66% of its orbital is on one O, with 13% on another O nearby. The first O's bond to Al, of 1.96 Å, shortens by 0.01 Å, its bond to Hf, of 2.06 Å, lengthens by 0.22 Å, its bond to Ca, of 2.44 Å, lengthens by 0.15 Å, and its 2 bonds to Sr, of 2.54 to 3.01 Å, lengthen by 0.06 Å.", "At a charge of +1 it or the atoms near it can rearrange, but the best such structure that was found misses being stable by 0.22 eV where it comes nearest: it has 6 O at 1.82 to 2.17 Å, where Hf had 6 O at 2.08 Å, and lies 0.3 Å off the site, and one O atom has moved 1.3 Å off its site, and two O have formed a bond of 1.53 Å.", "These energies put the crystal 8 meV per atom above its competing phases of other formulas, which is within the functional's error, so it is taken as level with them, which narrows the chemical potentials' range or fixes them.", "At a charge of 0 the defect can capture an electron from the conduction-band bottom, which frees 4.76 eV. The atoms then move, by 2.6 amu^½ Å in mass-weighted distance, and give 1.22 eV to phonons, so the emission peaks at 3.53 eV. Of that relaxation, 0.41 eV is the correction for the cell's size, mostly for the ions' polarisation beyond it. The motion and its forces are only those within the cell. By the forces that set off that motion, the phonons' mean energy is 55 meV, and so the Huang–Rhys factor is 22. That makes the band 0.61 eV wide at half its height in the cold, and 0.69 eV at 300 K. The two states' parabolas cross 2.6 eV up, which is the classical barrier to capture without light. Any error in HSE06's gap passes into these energies. Stiff modes rule the phonons' mean energy, so the Huang–Rhys factor is a lower bound. In our tests in GaN, this method's emission peaks were 0.15 to 0.9 eV too low.", "The closed shell at a charge of +1 came out unstable beside a stable open one, from whose structure it wasn't started. So a lower form or spin of it may have been missed, and its energy and levels aren't settled. By this method a hole also traps itself in the perfect crystal, by 0.63 eV, so no more than the rest of its depth binds it to the defect.", "O₂ is taken as no richer than at 1000 K and 1 bar, and all else is at 0 K. With the Fermi level less than 2.82 eV below the conduction-band bottom its energy is below zero, so it would form until it had pushed the Fermi level back.", "Only the nearest neighbours are listed, so longer bonds may be left out. HSE06 often makes so wide a gap too narrow, by a few tenths of an eV or, in the widest, by over 2 eV, so levels may lie further from one edge or both than is given, and one just inside the true gap may be missed. The edges' error also passes into the formation energies of charged states, and of those with a shallow or localised carrier.", "With two or more holes, this defect may have a lower structure than the search found, since two O atoms can then bond, and not every pair was tried. So the values that this is likeliest to change aren't given, and the others are for the structures that were found."]}, "run_times": {"this_property": ["Our DFT code, r²SCAN single point (20 atoms, 36 k-points): 29 s on 4 vCPUs (Intel Xeon).", "Our DFT code, HSE06 single point with band energies (20 atoms, 24 k-points, bands at 1 k-point): 89 s on 16 vCPUs (Intel Xeon).", "Our DFT code, r²SCAN single point with band energies (20 atoms, 64 k-points, bands at 4 k-points): 43 s on 4 vCPUs (Intel Xeon).", "Our DFT code, r²SCAN DFPT Γ-point phonons, permittivity and Born charges with their ground state (20 atoms, 36 k-points, further k-points of its own for the field's response): 1.8 min on 16 vCPUs (Intel Xeon).", "pydefect, finite-size charge corrections, 29 runs: 1 to 4 s each on 4 vCPUs (AMD EPYC), summing to 59 s.", "Our DFT code, r²SCAN single point, 7 runs (80 atoms, 1 k-point): from 21 s to 2.2 min (charged cell) on 4 vCPUs (Intel Xeon), summing to 7.1 min.", "Our DFT code, r²SCAN single point with band energies (20 atoms, 64 k-points, bands at 14 k-points): 35 s on 4 vCPUs (Intel Xeon).", "Its runs, timed or not, include those on the perfect crystal, and any on an element, but not those behind its hull of competing phases."]}}